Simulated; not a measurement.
{"formula": "C19H13N5O2", "space_group": "Cc", "property": "band gap", "method": {"name": "HSE06, without phonons or spin–orbit coupling, but for the values that name the coupling", "program": "dft", "known_error": "In our tests on crystals of molecules or rare-gas atoms, HSE06's gap was 2 to 4.6 eV narrower than our G₀W₀'s and 3.8 narrower than one measured band gap, though 0.3 above one edge of absorption."}, "notes": ["Coordinates of k are in the reciprocal axes of the conventional cell."], "structure": {"cell": {"a": 16.078, "b": 9.653, "c": 12.843, "beta": 127.41}, "sites": [["C", "4a", 0, -0.0034, 0], ["C", "4a", 0.0227, 0.4519, 0.4665], ["C", "4a", 0.0422, 0.3485, 0.13], ["C", "4a", 0.0974, 0.0395, 0.5331], ["C", "4a", 0.0997, 0.1104, 0.4397], ["C", "4a", 0.1223, 0.4978, 0.5684], ["C", "4a", 0.132, 0.3993, 0.1505], ["C", "4a", 0.1918, -0.0014, 0.167], ["C", "4a", 0.2016, 0.1651, 0.9057], ["C", "4a", 0.2109, 0.3083, 0.9189], ["C", "4a", 0.1977, 0.1517, 0.4624], ["C", "4a", 0.2812, 0.0827, 1.0067], ["C", "4a", 0.2989, 0.368, 0.0312], ["C", "4a", 0.3497, 0.1476, 0.5039], ["C", "4a", 0.368, 0.1412, 0.1211], ["C", "4a", 0.3767, 0.2844, 0.1327], ["C", "4a", 0.41, 0.4566, 0.8798], ["C", "4a", 0.4202, 0.3835, 0.795], ["C", "4a", 0.4459, 0.0975, 0.5274], ["H", "4a", 0.0118, 0.3751, 0.3975], ["H", "4a", 0.0461, 0.2702, 0.1932], ["H", "4a", 0.135, 0.1168, 0.8174], ["H", "4a", 0.1501, 0.374, 0.8403], ["H", "4a", 0.1888, 0.4538, 0.5787], ["H", "4a", 0.2074, 0.3569, 0.2296], ["H", "4a", 0.3067, 0.4798, 0.0383], ["H", "4a", 0.333, 0.0501, 0.811], ["H", "4a", 0.3337, 0.4809, 0.8534], ["H", "4a", 0.352, 0.347, 0.7009], ["H", "4a", 0.4277, 0.0745, 0.1995], ["H", "4a", 0.4443, 0.3306, 0.2215], ["H", "4a", 0.4959, 0.4464, 0.5695], ["O", "4a", 0.1905, 0.098, 0.2243], ["O", "4a", 0.2723, 0.0858, 0.7175], ["N", "4a", 0.0126, 0.1471, 0.3224], ["N", "4a", 0.2227, 0.28, 0.4579], ["N", "4a", 0.2759, 0.0638, 0.4922], ["N", "4a", 0.3194, 0.2776, 0.4852], ["N", "4a", 0.436, -0.0003, 0.4459]], "relaxed_in": "r²SCAN+rVV10", "starting_structure": "a measured one from the Crystallography Open Database"}, "values": {"band_gap_eV": 4.54, "gap_type": "direct", "valence_top_at": "Γ", "conduction_bottom_at": "Γ", "least_direct_gap_eV": 4.54, "band_gap_with_spin_orbit_eV": 4.54}, "ground_state": {"method": "r²SCAN+rVV10", "program": "dft", "energy_above_hull_meV_per_atom": 250, "band_gap_eV": 3.64, "magnetic_order": "none"}, "notes_on_the_results": {"notes": ["The valence bands are as high at the zone-boundary point k = (0.5, 0.5, 0), to within 0.01 eV.", "The conduction bands are as low at the zone-boundary point k = (1, 0, 0), to within 0.01 eV.", "Spin–orbit coupling doesn't change the gap in r²SCAN on this structure, and so is taken not to change HSE06's.", "The remaining notes are on the crystal's structure and ground state.", "Its volume ends 5% smaller than in the measured structure from which it began. The calculation leaves out thermal and zero-point expansion."]}, "run_times": {"this_property": ["HSE06 single point with band energies (78 atoms, 8 k-points, bands at 2 k-points): 40 s on 32 vCPUs (AMD EPYC).", "r²SCAN single point, 2 runs (78 atoms): 12 s (16 k-points) and 22 s (48 k-points) on 16 vCPUs (Intel Xeon).", "r²SCAN single point with band energies, 2 runs (78 atoms, 16 k-points): 16 s (bands at 10 k-points) and 22 s (bands at 55 k-points) on 16 vCPUs.", "r²SCAN+SOC single point with band energies (78 atoms, 16 k-points, with a search for the band edges over many further k-points): 2.1 min on 16 vCPUs (AMD EPYC).", "Together these used 74 vCPU-minutes.", "Of these, the runs added for a study of the band edges with spin–orbit coupling (methods run: r²SCAN, r²SCAN+SOC) used 52 vCPU-minutes.", "A calculation may also rest on runs that weren't added for it."]}}